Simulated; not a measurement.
{"series": "X–H → H in one of that atom's back bonds (X is the site's own atom), at the dangling bond that H116 leaves in a stack of HfO₂/SiO₂ on Si(001), and in stacks of the same bonding, by the channel's share of Ge", "what_changes": "the channel's share of Ge", "about": "These values are gathered from the members' own records, and the series may have further members that aren't given here. A pair of members is compared in the methods that have both. The methods disagree on it if two put it in opposite orders, each by more than any stated margin, and it's otherwise too close to tell if one is within that margin. Signs are counted likewise. A percentage is null where the mean size is within the margin. Agreement between methods doesn't show that they're right.", "quantities": [{"quantity": "the barrier from the start, in eV", "methods_and_checks": ["Plane-wave PAW DFT, with waves that fade out about a cutoff of 510 eV and end at 561, the one k-point (¼, ¼, ¼) and 0.01 eV of Gaussian smearing. A learned potential proposed each route, and r²SCAN and HSE06 each relaxed its ends and its elastic band, unless a member's note says otherwise. The other hybrids are single points on HSE06's path, and the other functionals on r²SCAN's. Each member has its own lowest route, so the partner atoms can differ, as well as what the series changes. A route has a start and an end. Each is this route's own local minimum, with the reactants or the products side by side, and their lowest form can lie well under it. Against 10 measured activation energies of H₂'s reaction with dangling bonds and of the H's loss, with zero-point terms, HSE06 was 0.35 eV off on average (16% of their size). That missed our marks, but beat predicting no change between like cases. The others' mean misses were: HISS 0.36 eV (17%), r²SCAN 0.39 eV (18%). At the Si and Ge of a channel, its barriers counted from H₂ in the gas were on average 0.33 eV too low (21%), and its energies to free an H atom 0.48 eV too high (18%). Some of the measured barriers count from H₂ dissolved in the oxide, which could move that first error by 0.1 eV (6%) either way. Those are all in Si, SiGe, SiC or SiO₂, and no other material's, passivant's or step's energy was checked."], "members": [{"member": "0%: a dangling bond on Si, backed by three Si, with Si", "HSE06": 1.51, "HISS": 1.67, "r²SCAN": 1.43, "RPBE": 1.34}, {"member": "25%: a dangling bond on Si, backed by two Ge and one Si, with Si₀.₇₅Ge₀.₂₅", "HSE06": 1.56, "HISS": 1.73, "r²SCAN": 1.48, "RPBE": 1.38}], "agreement": {"margin": 0.05, "all methods": {"on_each_member's_sign": {"agree": 2, "disagree": 0}, "on_each_pair's_order": {"agree": 0, "disagree": 0, "too_close_to_tell": 1}}, "HISS against HSE06": {"on_each_member's_sign": {"agree": 2, "disagree": 0}, "on_each_pair's_order": {"agree": 0, "disagree": 0, "too_close_to_tell": 1}, "mean_difference": 0.165, "mean_absolute_difference_as_percent_of_the_mean_size": 10.7, "mean_absolute_difference_in_changes_between_members_as_percent_of_their_mean_size": 20.0}, "r²SCAN against HSE06": {"on_each_member's_sign": {"agree": 2, "disagree": 0}, "on_each_pair's_order": {"agree": 0, "disagree": 0, "too_close_to_tell": 1}, "mean_difference": -0.08, "mean_absolute_difference_as_percent_of_the_mean_size": 5.2, "mean_absolute_difference_in_changes_between_members_as_percent_of_their_mean_size": 0.0}, "RPBE against HSE06": {"on_each_member's_sign": {"agree": 2, "disagree": 0}, "on_each_pair's_order": {"agree": 0, "disagree": 0, "too_close_to_tell": 1}, "mean_difference": -0.175, "mean_absolute_difference_as_percent_of_the_mean_size": 11.4, "mean_absolute_difference_in_changes_between_members_as_percent_of_their_mean_size": 20.0}}}, {"quantity": "the reverse barrier, in eV", "methods_and_checks": ["Plane-wave PAW DFT, with waves that fade out about a cutoff of 510 eV and end at 561, the one k-point (¼, ¼, ¼) and 0.01 eV of Gaussian smearing. A learned potential proposed each route, and r²SCAN and HSE06 each relaxed its ends and its elastic band, unless a member's note says otherwise. The other hybrids are single points on HSE06's path, and the other functionals on r²SCAN's. Each member has its own lowest route, so the partner atoms can differ, as well as what the series changes. A route has a start and an end. Each is this route's own local minimum, with the reactants or the products side by side, and their lowest form can lie well under it. Against 10 measured activation energies of H₂'s reaction with dangling bonds and of the H's loss, with zero-point terms, HSE06 was 0.35 eV off on average (16% of their size). That missed our marks, but beat predicting no change between like cases. The others' mean misses were: HISS 0.36 eV (17%), r²SCAN 0.39 eV (18%). At the Si and Ge of a channel, its barriers counted from H₂ in the gas were on average 0.33 eV too low (21%), and its energies to free an H atom 0.48 eV too high (18%). Some of the measured barriers count from H₂ dissolved in the oxide, which could move that first error by 0.1 eV (6%) either way. Those are all in Si, SiGe, SiC or SiO₂, and no other material's, passivant's or step's energy was checked."], "members": [{"member": "0%: a dangling bond on Si, backed by three Si, with Si", "HSE06": 0.2, "HISS": 0.25, "r²SCAN": 0.19, "RPBE": 0.19}, {"member": "25%: a dangling bond on Si, backed by two Ge and one Si, with Si₀.₇₅Ge₀.₂₅", "HSE06": 0.22, "HISS": 0.27, "r²SCAN": 0.21, "RPBE": 0.21}], "agreement": {"margin": 0.05, "all methods": {"on_each_member's_sign": {"agree": 2, "disagree": 0}, "on_each_pair's_order": {"agree": 0, "disagree": 0, "too_close_to_tell": 1}}, "HISS against HSE06": {"on_each_member's_sign": {"agree": 2, "disagree": 0}, "on_each_pair's_order": {"agree": 0, "disagree": 0, "too_close_to_tell": 1}, "mean_difference": 0.05, "mean_absolute_difference_as_percent_of_the_mean_size": 23.8, "mean_absolute_difference_in_changes_between_members_as_percent_of_their_mean_size": null}, "r²SCAN against HSE06": {"on_each_member's_sign": {"agree": 2, "disagree": 0}, "on_each_pair's_order": {"agree": 0, "disagree": 0, "too_close_to_tell": 1}, "mean_difference": -0.01, "mean_absolute_difference_as_percent_of_the_mean_size": 4.8, "mean_absolute_difference_in_changes_between_members_as_percent_of_their_mean_size": null}, "RPBE against HSE06": {"on_each_member's_sign": {"agree": 2, "disagree": 0}, "on_each_pair's_order": {"agree": 0, "disagree": 0, "too_close_to_tell": 1}, "mean_difference": -0.01, "mean_absolute_difference_as_percent_of_the_mean_size": 4.8, "mean_absolute_difference_in_changes_between_members_as_percent_of_their_mean_size": null}}}, {"quantity": "the reaction energy, in eV", "methods_and_checks": ["Plane-wave PAW DFT, with waves that fade out about a cutoff of 510 eV and end at 561, the one k-point (¼, ¼, ¼) and 0.01 eV of Gaussian smearing. A learned potential proposed each route, and r²SCAN and HSE06 each relaxed its ends and its elastic band, unless a member's note says otherwise. The other hybrids are single points on HSE06's path, and the other functionals on r²SCAN's. Each member has its own lowest route, so the partner atoms can differ, as well as what the series changes. A route has a start and an end. Each is this route's own local minimum, with the reactants or the products side by side, and their lowest form can lie well under it. Against 10 measured activation energies of H₂'s reaction with dangling bonds and of the H's loss, with zero-point terms, HSE06 was 0.35 eV off on average (16% of their size). That missed our marks, but beat predicting no change between like cases. The others' mean misses were: HISS 0.36 eV (17%), r²SCAN 0.39 eV (18%). At the Si and Ge of a channel, its barriers counted from H₂ in the gas were on average 0.33 eV too low (21%), and its energies to free an H atom 0.48 eV too high (18%). Some of the measured barriers count from H₂ dissolved in the oxide, which could move that first error by 0.1 eV (6%) either way. Those are all in Si, SiGe, SiC or SiO₂, and no other material's, passivant's or step's energy was checked."], "members": [{"member": "0%: a dangling bond on Si, backed by three Si, with Si", "HSE06": 1.31, "HISS": 1.42, "r²SCAN": 1.23, "RPBE": 1.16}, {"member": "25%: a dangling bond on Si, backed by two Ge and one Si, with Si₀.₇₅Ge₀.₂₅", "HSE06": 1.34, "HISS": 1.46, "r²SCAN": 1.27, "RPBE": 1.17}], "agreement": {"margin": 0.05, "all methods": {"on_each_member's_sign": {"agree": 2, "disagree": 0}, "on_each_pair's_order": {"agree": 0, "disagree": 0, "too_close_to_tell": 1}}, "HISS against HSE06": {"on_each_member's_sign": {"agree": 2, "disagree": 0}, "on_each_pair's_order": {"agree": 0, "disagree": 0, "too_close_to_tell": 1}, "mean_difference": 0.115, "mean_absolute_difference_as_percent_of_the_mean_size": 8.7, "mean_absolute_difference_in_changes_between_members_as_percent_of_their_mean_size": null}, "r²SCAN against HSE06": {"on_each_member's_sign": {"agree": 2, "disagree": 0}, "on_each_pair's_order": {"agree": 0, "disagree": 0, "too_close_to_tell": 1}, "mean_difference": -0.075, "mean_absolute_difference_as_percent_of_the_mean_size": 5.7, "mean_absolute_difference_in_changes_between_members_as_percent_of_their_mean_size": null}, "RPBE against HSE06": {"on_each_member's_sign": {"agree": 2, "disagree": 0}, "on_each_pair's_order": {"agree": 0, "disagree": 0, "too_close_to_tell": 1}, "mean_difference": -0.16, "mean_absolute_difference_as_percent_of_the_mean_size": 12.1, "mean_absolute_difference_in_changes_between_members_as_percent_of_their_mean_size": null}}}, {"quantity": "the top's height over the separated reactants, with the site neutral, any molecule in the gas and any carrier at the band edge of the material that each member names, in eV", "methods_and_checks": ["Plane-wave PAW DFT, with waves that fade out about a cutoff of 510 eV and end at 561, the one k-point (¼, ¼, ¼) and 0.01 eV of Gaussian smearing. A learned potential proposed each route, and r²SCAN and HSE06 each relaxed its ends and its elastic band, unless a member's note says otherwise. The other hybrids are single points on HSE06's path, and the other functionals on r²SCAN's. Each member has its own lowest route, so the partner atoms can differ, as well as what the series changes. A route has a start and an end. Each is this route's own local minimum, with the reactants or the products side by side, and their lowest form can lie well under it. Against 10 measured activation energies of H₂'s reaction with dangling bonds and of the H's loss, with zero-point terms, HSE06 was 0.35 eV off on average (16% of their size). That missed our marks, but beat predicting no change between like cases. The others' mean misses were: HISS 0.36 eV (17%), r²SCAN 0.39 eV (18%). At the Si and Ge of a channel, its barriers counted from H₂ in the gas were on average 0.33 eV too low (21%), and its energies to free an H atom 0.48 eV too high (18%). Some of the measured barriers count from H₂ dissolved in the oxide, which could move that first error by 0.1 eV (6%) either way. Those are all in Si, SiGe, SiC or SiO₂, and no other material's, passivant's or step's energy was checked."], "members": [{"member": "0%: a dangling bond on Si, backed by three Si, with Si", "HSE06": 1.51, "HISS": 1.67, "r²SCAN": 1.43, "RPBE": 1.34}, {"member": "25%: a dangling bond on Si, backed by two Ge and one Si, with Si₀.₇₅Ge₀.₂₅", "HSE06": 1.56, "HISS": 1.73, "r²SCAN": 1.48, "RPBE": 1.38}], "agreement": {"margin": 0.05, "all methods": {"on_each_member's_sign": {"agree": 2, "disagree": 0}, "on_each_pair's_order": {"agree": 0, "disagree": 0, "too_close_to_tell": 1}}, "HISS against HSE06": {"on_each_member's_sign": {"agree": 2, "disagree": 0}, "on_each_pair's_order": {"agree": 0, "disagree": 0, "too_close_to_tell": 1}, "mean_difference": 0.165, "mean_absolute_difference_as_percent_of_the_mean_size": 10.7, "mean_absolute_difference_in_changes_between_members_as_percent_of_their_mean_size": 20.0}, "r²SCAN against HSE06": {"on_each_member's_sign": {"agree": 2, "disagree": 0}, "on_each_pair's_order": {"agree": 0, "disagree": 0, "too_close_to_tell": 1}, "mean_difference": -0.08, "mean_absolute_difference_as_percent_of_the_mean_size": 5.2, "mean_absolute_difference_in_changes_between_members_as_percent_of_their_mean_size": 0.0}, "RPBE against HSE06": {"on_each_member's_sign": {"agree": 2, "disagree": 0}, "on_each_pair's_order": {"agree": 0, "disagree": 0, "too_close_to_tell": 1}, "mean_difference": -0.175, "mean_absolute_difference_as_percent_of_the_mean_size": 11.4, "mean_absolute_difference_in_changes_between_members_as_percent_of_their_mean_size": 20.0}}}]}